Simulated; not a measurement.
{"material": "Fm-3m ZrN(100) on I4₁/amd Mo₂N(001)", "family": "joints between two conductors", "design": {"substrate": "Mo2N", "film": "ZrN", "fit": 1}, "method": "One abrupt interface between two stoichiometric slabs in vacuum, at 0 K, with the film strained to the substrate. Indices are on the axes of each space group's standard setting. Each crystal was relaxed beforehand in r²SCAN+rVV10 in VASP. The learned potential PET-MAD ranked its faces and endings, and with D3 chose the arrangement, and but for magnetic metals and some other magnets set the film's thinning and inner displacements and each slab's far face, which DFT holds as they are. r²SCAN+rVV10 in our DFT code (PAW, 480 eV, dipole correction) relaxed up to 6 Å on each side of the interface, and the same atoms of each slab alone, for up to three pairs of endings. The values are those of the pair with the highest work of separation less the cost of its two cuts, which is the potential's less what the bare slabs gain in DFT.", "check_against_measurements": {"summary": "The works were compared with published values for 30 pairs. The 6 pairs of solid elements, whose values rest on estimated surface energies, were 0.27 J/m² off (root mean square), but the 24 of a metal on a carbide, nitride or boride, mostly measured as liquid drops and then raised by 28% (the median by which the solid metals' calculated surface energies exceed their liquids' measured surface tensions), were 1.3 J/m² too high on average, and their differences hardly beat predicting none (1.15 against 1.26 J/m²). The work functions of 41 faces, nearly all of elements, were 0.31 eV off, and 0.11 eV too low on average. Works between other compounds, and the distance, are unchecked. About a fifth of the library was added after this comparison: most of its magnets, ordered alloys and semimetals, every crystal of over 24 atoms, and those with Pr, Nd or a noble gas.", "properties": {"work of separation": {"bar": "missed, with an error in a change of 1.18 J/m², against a bar of 0.45 and 1.44 for predicting no change", "least_change_taken_as_resolved": "1.45 J/m²"}, "contact potential": {"bar": "missed, with an error in a change of 0.41 eV, against a bar of 0.30 and 0.82 for predicting no change", "least_change_taken_as_resolved": "0.45 eV"}}}, "warnings": ["Nothing tests how far the two crystals would react in time, or whether this interface could be grown. Other faces, endings or oxygen contents can give very different values."], "substrate": {"formula": "Mo2N", "space_group": "I4_1/amd", "lattice_lengths_A": [4.255, 4.255, 7.913], "face": "(001)", "cells_in_the_ending": 1, "outer_planes_before_relaxing": "Mo₂N, Mo₂N at 2.1 Å", "on_the_relaxed_bare_face": "each element's outermost atom lies at a depth of 0.0 Å for N and 0.3 Å for Mo", "bare_work_function_eV": 3.76}, "film": {"formula": "ZrN", "space_group": "Fm-3m", "lattice_lengths_A": [4.58, 4.58, 4.58], "face": "(100)", "cells_in_the_ending": 1, "outer_planes_before_relaxing": "ZrN, ZrN at 2.3 Å", "on_the_relaxed_bare_face": "each element's outermost atom lies at a depth of 0.0 Å for N and 0.2 Å for Zr", "note": "The lattice lengths are the unstrained crystal's, and the bare levels the strained film's.", "bare_work_function_eV": 2.14}, "fit": "9 cells of ZrN(100) on 5 of Mo₂N(001), with [01-1] along [120], in 90.5 Å² and 198 atoms; the film is strained by −2.1% and −2.1% in the plane and +0.9% along its normal", "values": {"work_of_separation_J_per_m2": 2.33, "shortest_distance_across_A": 2.32, "contact_potential_eV": -1.62}, "standard_errors": {}, "definitions": {"work_of_separation_J_per_m2": "The energy to part the interface into two relaxed slabs, with the film still strained.", "shortest_distance_across_A": "The shortest distance between an atom of the substrate and one of the film.", "contact_potential_eV": "The film's work function less the substrate's, on the bare faces that join."}, "search": ["the learned potential PET-MAD, with D3's dispersion, relaxed 32 placings, and has a work of separation of 2.26 J/m² for this one", "Mo₂N ends, before relaxing and in one cell of its face, in Mo₂N, Mo₂N at 2.1 Å", "ZrN ends, before relaxing and in one cell of its face, in ZrN, ZrN at 2.3 Å"], "other_endings": [], "bonding": "shortest distance across 2.32 Å (Zr–N, the film's atom first); contacts within 1.17 times their covalent radii and 0.7 Å of both atoms' shortest: Zr–N 4.4 per nm² at 2.32–2.37 Å, N–Mo 4.4 per nm² at 2.39–2.43 Å, Zr–Mo 19.9 per nm² at 2.86–3.56 Å", "structure": {"cell_A": [[4.255, 8.51, 0.0], [-8.51, 4.255, 0.0], [0.0, 0.0, 38.4]], "symbols": "Mo N Mo Mo N Mo Mo N Mo Mo N Mo Mo N Mo Mo N Mo Mo N Mo Mo N Mo Mo N Mo Mo N Mo Mo N Mo Mo N Mo Mo N Mo Mo N Mo Mo N Mo Mo N Mo Mo N Mo Mo N Mo Mo N Mo Mo N Mo Mo N Mo Mo N Mo Mo N Mo Mo N Mo Mo N Mo Mo N Mo Mo N Mo Mo N Mo Mo N Mo Mo N Mo Zr N Zr N Zr N Zr N Zr N Zr N Zr N Zr N Zr N Zr N Zr N Zr N Zr N Zr N Zr N Zr N Zr N Zr N Zr N Zr N Zr N Zr N Zr N Zr N Zr N Zr N Zr N Zr N Zr N Zr N Zr N Zr N Zr N Zr N Zr N Zr N Zr N Zr N Zr N Zr N Zr N Zr N Zr N Zr N Zr N Zr N Zr N Zr N Zr N Zr N Zr N Zr N Zr N Zr N", "substrate_atoms": 90, "positions_from_the_learned_potential_A": [[-2.15, 6.51, 7.34], [-4.28, 6.31, 7.04], [-0.01, 8.48, 7.38], [-2.15, 4.26, 9.09], [-2.17, 6.36, 9.33], [-0.03, 6.33, 9.21], [-4.29, 4.28, 11.14], [-2.18, 4.26, 11.22], [-2.11, 6.39, 11.4], [-4.28, 6.4, 12.99], [-4.17, 4.26, 13.2], [-2.04, 8.53, 13.29], [-2.07, 6.38, 15.04], [-4.19, 6.37, 15.02], [0.15, 8.51, 15.31], [-2.12, 4.32, 16.97], [-2.09, 6.38, 17.09], [0.03, 6.21, 17.01], [-2.15, 10.77, 7.34], [-4.28, 10.56, 7.04], [-4.27, 4.22, 7.38], [-2.15, 8.52, 9.09], [-2.17, 10.62, 9.33], [-0.03, 10.59, 9.21], [-4.29, 8.53, 11.14], [-2.18, 8.51, 11.22], [-2.11, 10.64, 11.4], [-4.29, 10.65, 13.04], [-4.17, 8.53, 13.2], [-6.35, 4.26, 13.31], [-2.1, 10.72, 15.28], [-4.2, 10.68, 15.17], [-4.31, 4.28, 15.3], [-2.01, 8.45, 16.98], [-1.94, 10.64, 17.39], [-4.21, 2.22, 17.03], [-6.41, 6.51, 7.34], [-0.03, 2.05, 7.04], [-4.27, 8.48, 7.38], [-6.41, 4.26, 9.09], [-6.42, 6.36, 9.33], [-4.28, 6.33, 9.21], [-0.03, 0.02, 11.14], [-6.43, 4.26, 11.22], [-6.37, 6.39, 11.4], [0.0, 2.11, 13.05], [-8.43, 4.25, 13.3], [-6.31, 8.5, 13.29], [-6.32, 6.3, 15.21], [0.07, 2.09, 15.18], [-4.12, 8.58, 15.29], [-6.31, 4.44, 17.34], [-6.39, 6.52, 17.31], [-4.22, 6.58, 17.03], [2.1, 6.51, 7.34], [-0.03, 6.31, 7.04], [-4.27, 12.73, 7.38], [2.1, 4.26, 9.09], [2.09, 6.36, 9.33], [-4.28, 10.59, 9.21], [-0.03, 4.28, 11.14], [2.08, 4.26, 11.22], [2.14, 6.39, 11.4], [-0.01, 6.38, 12.98], [0.09, 4.24, 13.2], [2.22, 8.51, 13.3], [2.18, 6.46, 15.21], [0.07, 6.41, 15.01], [-8.47, 4.25, 15.48], [-6.33, 8.51, 16.88], [2.2, 6.24, 17.31], [-3.98, 10.61, 17.31], [-2.15, 2.26, 7.34], [-0.03, 10.56, 7.04], [-0.01, 4.22, 7.38], [2.1, 8.52, 9.09], [-2.17, 2.11, 9.33], [-0.03, 2.08, 9.21], [-0.03, 8.53, 11.14], [2.08, 8.51, 11.22], [-2.11, 2.13, 11.4], [-0.01, 10.64, 12.99], [0.08, 8.51, 13.21], [-2.08, 4.24, 13.29], [-2.05, 2.03, 15.29], [-4.19, 2.12, 15.02], [-0.03, 4.19, 15.28], [2.14, 8.32, 17.33], [-2.25, 2.14, 17.41], [-0.21, 2.15, 17.31], [-3.51, 3.52, 31.14], [-4.21, 5.65, 31.36], [-1.38, 11.32, 28.93], [-3.51, 3.52, 28.97], [-3.51, 3.52, 26.64], [1.46, 9.9, 26.64], [-1.38, 11.32, 24.33], [-3.51, 3.52, 24.33], [-3.5, 3.51, 22.07], [-1.39, 11.32, 21.96], [-1.42, 11.24, 19.61], [-3.49, 3.51, 19.85], [-2.09, 6.36, 31.14], [-2.8, 8.48, 31.36], [-4.22, 5.65, 28.93], [-2.09, 6.36, 28.97], [-2.09, 6.36, 26.64], [-1.38, 4.23, 26.64], [-4.22, 5.65, 24.33], [-2.09, 6.36, 24.33], [-2.09, 6.36, 22.09], [-4.22, 5.64, 21.99], [-4.14, 5.51, 19.67], [-2.09, 6.36, 19.91], [-0.67, 9.19, 31.14], [-1.38, 11.32, 31.36], [-2.8, 8.48, 28.93], [-0.67, 9.19, 28.97], [-0.67, 9.19, 26.64], [0.04, 7.07, 26.64], [-2.8, 8.48, 24.33], [-0.67, 9.19, 24.33], [-0.68, 9.2, 22.07], [-2.81, 8.49, 22.0], [-2.91, 8.43, 19.65], [-0.69, 9.2, 19.85], [-0.67, 2.1, 31.14], [-1.38, 4.23, 31.36], [1.46, 9.9, 28.93], [-0.67, 2.1, 28.97], [-0.67, 2.1, 26.64], [-4.22, 12.74, 26.64], [1.46, 9.9, 24.33], [-0.67, 2.1, 24.33], [-0.64, 2.1, 22.02], [-2.78, 1.4, 21.96], [-2.77, 1.48, 19.61], [-0.59, 2.14, 19.67], [0.75, 4.94, 31.14], [0.04, 7.07, 31.36], [-1.38, 4.23, 28.93], [0.75, 4.94, 28.97], [0.75, 4.94, 26.64], [-7.05, 7.07, 26.64], [-1.38, 4.23, 24.33], [0.75, 4.94, 24.33], [0.76, 4.94, 22.06], [-1.37, 4.22, 22.0], [-1.26, 4.29, 19.65], [0.74, 4.96, 19.85], [2.17, 7.77, 31.14], [1.46, 9.9, 31.36], [0.04, 7.06, 28.93], [2.17, 7.77, 28.97], [2.17, 7.78, 26.64], [-5.63, 9.9, 26.64], [0.04, 7.07, 24.33], [2.17, 7.78, 24.33], [2.18, 7.79, 22.02], [0.05, 7.07, 22.0], [-0.04, 7.2, 19.69], [2.13, 7.84, 19.64], [-6.34, 4.94, 31.14], [-7.05, 7.07, 31.36], [-4.22, 12.74, 28.93], [-6.34, 4.94, 28.97], [-6.34, 4.94, 26.64], [-1.38, 11.32, 26.64], [-4.22, 12.74, 24.33], [-6.34, 4.94, 24.33], [-6.35, 4.92, 22.02], [-4.22, 12.74, 21.91], [-4.22, 12.75, 19.49], [-6.31, 4.88, 19.64], [-4.93, 7.77, 31.14], [-5.63, 9.9, 31.36], [-7.05, 7.06, 28.93], [-4.92, 7.77, 28.97], [-4.92, 7.78, 26.64], [-4.22, 5.65, 26.64], [-7.05, 7.07, 24.33], [-4.92, 7.78, 24.33], [-4.94, 7.77, 22.05], [-7.04, 7.06, 21.94], [-6.95, 7.07, 19.5], [-4.91, 7.74, 19.82], [-3.51, 10.61, 31.14], [-4.21, 12.74, 31.36], [-5.64, 9.9, 28.93], [-3.51, 10.61, 28.97], [-3.51, 10.61, 26.64], [-2.8, 8.48, 26.64], [-5.63, 9.9, 24.33], [-3.51, 10.61, 24.33], [-3.54, 10.62, 22.02], [-5.64, 9.91, 21.94], [2.77, 5.66, 19.5], [-3.6, 10.58, 19.66]], "relaxed_positions_A": [[-2.15, 6.51, 7.34], [-4.28, 6.31, 7.04], [-0.01, 8.48, 7.38], [-2.15, 4.26, 9.09], [-2.17, 6.36, 9.33], [-0.03, 6.33, 9.21], [-4.29, 4.28, 11.14], [-2.18, 4.26, 11.22], [-2.11, 6.39, 11.4], [-4.29, 6.39, 12.98], [-4.27, 4.25, 13.22], [-2.11, 8.55, 13.32], [-2.13, 6.38, 15.05], [-4.28, 6.37, 15.01], [0.06, 8.51, 15.32], [-2.18, 4.32, 17.0], [-2.11, 6.39, 17.13], [-0.07, 6.29, 17.03], [-2.15, 10.77, 7.34], [-4.28, 10.56, 7.04], [-4.27, 4.22, 7.38], [-2.15, 8.52, 9.09], [-2.17, 10.62, 9.33], [-0.03, 10.59, 9.21], [-4.29, 8.53, 11.14], [-2.18, 8.51, 11.22], [-2.11, 10.64, 11.4], [-4.27, 10.64, 13.09], [-4.25, 8.53, 13.23], [-6.41, 4.24, 13.32], [-2.14, 10.71, 15.29], [-4.27, 10.67, 15.23], [-4.27, 4.25, 15.33], [-2.04, 8.45, 16.98], [-1.94, 10.6, 17.42], [-4.23, 2.12, 17.09], [-6.41, 6.51, 7.34], [-0.03, 2.05, 7.04], [-4.27, 8.48, 7.38], [-6.41, 4.26, 9.09], [-6.42, 6.36, 9.33], [-4.28, 6.33, 9.21], [-0.03, 0.02, 11.14], [-6.43, 4.26, 11.22], [-6.37, 6.39, 11.4], [-0.01, 2.12, 13.09], [-8.51, 4.26, 13.32], [-6.38, 8.51, 13.33], [-6.36, 6.34, 15.24], [0.01, 2.09, 15.22], [-4.23, 8.57, 15.33], [-6.33, 4.46, 17.4], [-6.35, 6.53, 17.35], [-4.14, 6.49, 17.03], [2.1, 6.51, 7.34], [-0.03, 6.31, 7.04], [-4.27, 12.73, 7.38], [2.1, 4.26, 9.09], [2.09, 6.36, 9.33], [-4.28, 10.59, 9.21], [-0.03, 4.28, 11.14], [2.08, 4.26, 11.22], [2.14, 6.39, 11.4], [0.02, 6.38, 12.98], [0.01, 4.24, 13.23], [2.16, 8.52, 13.32], [2.1, 6.43, 15.23], [0.01, 6.39, 15.01], [-8.49, 4.25, 15.51], [-6.37, 8.52, 16.98], [2.14, 6.24, 17.35], [-3.96, 10.64, 17.35], [-2.15, 2.26, 7.34], [-0.03, 10.56, 7.04], [-0.01, 4.22, 7.38], [2.1, 8.52, 9.09], [-2.17, 2.11, 9.33], [-0.03, 2.08, 9.21], [-0.03, 8.53, 11.14], [2.08, 8.51, 11.22], [-2.11, 2.13, 11.4], [-0.01, 10.64, 13.0], [0.02, 8.52, 13.22], [-2.14, 4.2, 13.32], [-2.12, 2.09, 15.27], [-4.26, 2.13, 15.03], [-0.01, 4.2, 15.34], [2.12, 8.3, 17.41], [-2.25, 2.17, 17.4], [-0.24, 2.13, 17.35], [-3.52, 3.55, 31.23], [-4.22, 5.68, 31.45], [-1.39, 11.35, 29.02], [-3.52, 3.55, 29.06], [-3.52, 3.55, 26.73], [1.45, 9.94, 26.73], [-1.39, 11.35, 24.42], [-3.52, 3.55, 24.42], [-3.51, 3.53, 22.14], [-1.4, 11.35, 22.02], [-1.39, 11.28, 19.61], [-3.49, 3.56, 19.95], [-2.1, 6.39, 31.23], [-2.81, 8.52, 31.45], [-4.23, 5.68, 29.02], [-2.1, 6.39, 29.06], [-2.1, 6.39, 26.73], [-1.39, 4.26, 26.73], [-4.23, 5.68, 24.42], [-2.1, 6.39, 24.42], [-2.1, 6.39, 22.15], [-4.22, 5.67, 22.07], [-4.17, 5.56, 19.78], [-2.1, 6.39, 19.98], [-0.68, 9.23, 31.23], [-1.39, 11.35, 31.45], [-2.81, 8.52, 29.02], [-0.68, 9.22, 29.06], [-0.68, 9.23, 26.73], [0.03, 7.1, 26.73], [-2.81, 8.52, 24.42], [-0.68, 9.23, 24.42], [-0.69, 9.25, 22.14], [-2.81, 8.52, 22.07], [-2.9, 8.46, 19.73], [-0.71, 9.22, 19.95], [-0.68, 2.13, 31.23], [-1.39, 4.26, 31.45], [1.45, 9.93, 29.02], [-0.68, 2.13, 29.06], [-0.68, 2.13, 26.73], [-4.23, 12.77, 26.73], [1.45, 9.94, 24.42], [-0.68, 2.13, 24.42], [-0.64, 2.13, 22.1], [-2.79, 1.43, 22.02], [-2.8, 1.5, 19.61], [-0.6, 2.17, 19.75], [0.74, 4.97, 31.23], [0.03, 7.1, 31.45], [-1.39, 4.26, 29.02], [0.74, 4.97, 29.06], [0.74, 4.97, 26.73], [-7.06, 7.1, 26.73], [-1.39, 4.26, 24.42], [0.74, 4.97, 24.42], [0.76, 4.97, 22.13], [-1.38, 4.26, 22.07], [-1.29, 4.32, 19.72], [0.73, 4.99, 19.95], [2.16, 7.81, 31.23], [1.45, 9.93, 31.45], [0.03, 7.1, 29.02], [2.16, 7.81, 29.06], [2.16, 7.81, 26.73], [-5.64, 9.94, 26.73], [0.03, 7.1, 24.42], [2.16, 7.81, 24.42], [2.17, 7.83, 22.09], [0.03, 7.11, 22.08], [-0.03, 7.22, 19.78], [2.13, 7.85, 19.75], [-6.35, 4.97, 31.23], [-7.06, 7.1, 31.45], [-4.23, 12.77, 29.02], [-6.35, 4.97, 29.06], [-6.35, 4.97, 26.73], [-1.39, 11.35, 26.73], [-4.23, 12.77, 24.42], [-6.35, 4.97, 24.42], [-6.37, 4.95, 22.09], [-4.22, 12.77, 21.97], [-4.23, 12.77, 19.58], [-6.32, 4.92, 19.75], [-4.93, 7.81, 31.23], [-5.64, 9.93, 31.45], [-7.06, 7.1, 29.02], [-4.93, 7.81, 29.06], [-4.93, 7.81, 26.73], [-4.23, 5.68, 26.73], [-7.06, 7.1, 24.42], [-4.93, 7.81, 24.42], [-4.96, 7.81, 22.13], [-7.06, 7.09, 22.02], [-6.97, 7.11, 19.52], [-4.93, 7.79, 19.95], [-3.52, 10.64, 31.23], [-4.22, 12.77, 31.45], [-5.65, 9.93, 29.02], [-3.52, 10.64, 29.06], [-3.52, 10.64, 26.73], [-2.81, 8.52, 26.73], [-5.64, 9.94, 24.42], [-3.52, 10.64, 24.42], [-3.55, 10.65, 22.1], [-5.65, 9.95, 22.02], [2.77, 5.67, 19.52], [-3.6, 10.61, 19.75]], "largest_force_eV_per_A": 0.066}, "run_times": ["structure search with the learned potential PET-MAD and D3 (198 atoms): 239 s on 16 vCPUs (AMD EPYC).", "r²SCAN+rVV10 relaxation of a slab in our DFT code, 3 runs (90 to 198 atoms): 108 to 957 s each on 16 vCPUs (Intel Xeon).", "r²SCAN+rVV10 single point of a slab in our DFT code (198 atoms): 278 s on 60 vCPUs (Intel Xeon).", "r²SCAN+rVV10 single point of a slab in our DFT code, 2 runs (90 to 108 atoms): 95 to 134 s each on 16 vCPUs (AMD EPYC, Intel Xeon)."]}